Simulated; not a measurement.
{"title": "Fe dissolved in W₂C", "series": ["Fe in conducting carbides, between the sites", "Fe in conducting carbides, on a metal's site", "Fe in conducting carbides, on a non-metal's site", "Guests in W₂C, between the sites", "Guests in W₂C, on the C site", "Guests in W₂C, on the W site"], "method": "Plane-wave PAW DFT in our DFT code, in a neutral periodic cell of the ideal crystal, of fixed size, at 0 K, with no zero-point energy or spin–orbit coupling. The learned potential PET-OMat-S 1.0 proposed starting structures, and gives none of the values. r²SCAN relaxed them with quicker settings: a 2×2×2 k-mesh, a smearing of 0.2 eV, coarser grids, larger cores for a host's late metals, and plane waves that fade out around 390 eV. r²SCAN's energies are single points at those structures, on a 6×6×6 mesh (interpolated from a coarser one) with that cutoff at 510 eV and a search for lower electronic and magnetic states, and are extrapolated from a smearing of 0.1 eV to none. PBEsol, RPBE and optB86b-vdW gave single points on the coarse mesh, with spin only where r²SCAN has moments and with those structures stretched to each one's own lattice, and take r²SCAN's correction for the mesh.", "definitions": "A solution energy is that of putting one guest atom in the crystal, and is positive where that costs energy. The guest comes from body-centred cubic Fe, whose atoms' moments, in μB, are 2.6 in r²SCAN, 2.1 in PBEsol, 2.2 in RPBE and 2.1 in optB86b-vdW. A removed host atom goes to a reservoir at either of two limits. Each is where the host meets that pure element (body-centred cubic W; diamond) or, if that comes first, where the other element's vacancies cost nothing. Each method has its own limits, which are named as in r²SCAN. These are outer bounds, which ignore antisites, the host's other compounds and any that the guest would form. A relaxation volume is by how much the defect would swell the crystal at a fixed shape (which the bulk modulus also assumes), from the cell's pressure. The strain energy is roughly what that swelling would take off the solution energy, and hasn't been taken off. A route's highest saddle includes the making of any vacancy, and so is its activation energy in equilibrium, along its easiest direction. Routes and sites that aren't listed aren't compared, and may be lower.", "known_errors": "These solution energies haven't been checked against measurements. Interstitials' barriers in compounds haven't been checked against measurements. In compounds, activation energies were on average 51% off the measured ones, and 9 of 10 were too high. That misses our mark for the values. In tests, a final mesh 1.6 times as dense moved 9 solution energies by 0.03 eV on average (0.9% of their size, and 0.06 eV at most). Cells of twice the size moved 15 solution energies by 0.05 eV on average (1.4% of their size, and 0.19 eV at most). VASP in our DFT code's place moved 9 solution energies by 0.01 eV on average (0.3% of their size, and 0.03 eV at most).", "host": {"name": "W₂C", "structure": "ε-Fe₂N type, a hexagonal metal with half its octahedral holes filled", "space_group": "P-31m (162)", "r²SCAN lattice constants, Å": [5.226, 5.226, 4.745], "r²SCAN bulk modulus, GPa": 352, "supercell": "108 sites, at least 11.48 Å from their images", "formation energy, eV per atom": {"r²SCAN": -0.03, "PBEsol": -0.08, "RPBE": -0.05, "optB86b-vdW": -0.07}, "r²SCAN mean Bader charges, e": {"W": 0.89, "C": -1.78}, "r²SCAN chemical potentials, in eV from the pure elements'": {"W-rich": {"W": 0.0, "C": -0.08}, "C-rich": {"W": -0.04, "C": 0.0}}}, "sites": {"on the W site": {"solution energy, eV": {"against pure W": {"r²SCAN": 0.48, "PBEsol": 0.59, "RPBE": 0.46, "optB86b-vdW": 0.53}, "W-rich": {"r²SCAN": 0.48, "PBEsol": 0.57, "RPBE": 0.43, "optB86b-vdW": 0.51}, "C-rich": {"r²SCAN": 0.44, "PBEsol": 0.46, "RPBE": 0.38, "optB86b-vdW": 0.44}}, "agreement": "r²SCAN, PBEsol, RPBE and optB86b-vdW put its value against pure W from 0.46 to 0.59 eV, a spread of 27% of r²SCAN's value.", "in r²SCAN": {"guest's nearest atoms' distances, Å": {"C": [2.05, 2.07, 2.07]}, "guest's Bader charge, e": 0.69, "guest's Bader volume, Å³": 10.5, "guest's moment, μB": 2.76, "relaxation volume, Å³": -2.2, "those distances in the perfect crystal, Å": {"C": [2.1, 2.12, 2.12]}, "guest's distance from the site, Å": 0.14, "largest move of a host atom, Å": 0.1, "strain energy of the fixed cell, eV": 0.0, "atoms around the guest (x y z from it, Å)": "C -0.90 -1.56 0.99; C -0.91 1.38 -1.24; C 1.65 -0.10 -1.24; W -1.76 -0.11 2.22; W 0.79 -1.59 2.22; W 0.85 1.47 2.29; W -0.07 2.93 -0.09; W 2.57 1.40 -0.10; W 0.82 1.41 -2.46; W -2.67 1.44 -0.11; W 2.59 -1.59 -0.11; W -1.79 -0.03 -2.51; W 0.87 -1.57 -2.51; W -2.69 -1.61 -0.07; W -0.05 -3.14 -0.07"}}, "on the C site": {"solution energy, eV": {"against pure C": {"r²SCAN": 3.89, "PBEsol": 3.51, "RPBE": 3.44, "optB86b-vdW": 3.34}, "W-rich": {"r²SCAN": 3.81, "PBEsol": 3.3, "RPBE": 3.34, "optB86b-vdW": 3.19}, "C-rich": {"r²SCAN": 3.89, "PBEsol": 3.51, "RPBE": 3.44, "optB86b-vdW": 3.34}}, "agreement": "r²SCAN, PBEsol, RPBE and optB86b-vdW put its value against pure C from 3.34 to 3.89 eV, a spread of 14% of r²SCAN's value.", "in r²SCAN": {"guest's nearest atoms' distances, Å": {"W": [2.2, 2.2, 2.2, 2.75, 2.75, 2.75]}, "guest's Bader charge, e": -0.53, "guest's Bader volume, Å³": 12.0, "guest's moment, μB": 0.0, "relaxation volume, Å³": 8.4, "those distances in the perfect crystal, Å": {"W": [2.1, 2.1, 2.1, 2.1, 2.1, 2.1]}, "guest's distance from the site, Å": 1.08, "largest move of a host atom, Å": 0.48, "strain energy of the fixed cell, eV": 0.06, "atoms around the guest (x y z from it, Å)": "W -2.20 0.00 0.03; W 1.10 1.91 0.03; W 1.10 -1.90 0.03; W -0.81 -1.40 2.22; W 1.61 0.00 2.22; W -0.81 1.40 2.22; W -0.88 -1.53 -2.48; W -0.88 1.53 -2.48; W 1.77 0.00 -2.48; C -2.65 -1.53 -1.30; C 0.00 -3.06 -1.30; C -2.65 1.53 -1.30; C 2.65 -1.53 -1.30; C 0.00 3.06 -1.30; C 2.65 1.53 -1.30; W -1.72 -2.97 -0.08; W -1.72 2.98 -0.08; W 3.44 0.00 -0.08", "each Wyckoff site's energy over the lowest, with the quicker settings, eV": [["1a", 0.0], ["2d", 0.41]]}}, "added, as an interstitial": {"solution energy, eV": {"r²SCAN": 3.58, "PBEsol": 2.92, "RPBE": 3.17, "optB86b-vdW": 2.84}, "agreement": "r²SCAN, PBEsol, RPBE and optB86b-vdW put it from 2.84 to 3.58 eV, a spread of 21% of r²SCAN's value.", "in r²SCAN": {"form": "The guest lies off the sites, 2.11 Å from the nearest.", "guest's nearest atoms' distances, Å": {"C": [2.07, 2.07], "W": [2.37, 2.37, 2.37, 2.37, 2.37, 2.37]}, "guest's Bader charge, e": -0.26, "guest's Bader volume, Å³": 10.1, "guest's moment, μB": 0.0, "relaxation volume, Å³": 9.5, "atoms around the guest (x y z from it, Å)": "C 0.00 0.00 -2.07; C 0.00 0.00 2.07; W -1.00 -1.72 -1.28; W 1.00 -1.72 1.28; W -1.00 1.72 -1.28; W 1.00 1.72 1.28; W 1.99 0.00 -1.28; W -1.99 0.00 1.28; C 0.00 3.06 0.00; C 2.65 1.53 0.00; C -2.65 1.53 0.00; C 0.00 -3.06 0.00; C 2.65 -1.53 0.00; C -2.65 -1.53 0.00", "strain energy of the fixed cell, eV": 0.07}}}, "compared": {"W-rich": {"lowest of these sites": {"r²SCAN": "W site", "PBEsol": "W site", "RPBE": "W site", "optB86b-vdW": "W site"}, "each route's highest saddle over the guest on its lowest site, eV": {"as an interstitial": {"r²SCAN": 4.61, "PBEsol": 4.19, "RPBE": 4.37, "optB86b-vdW": 4.09}, "by W vacancies": {"r²SCAN": 3.92, "PBEsol": 4.36, "RPBE": 3.79, "optB86b-vdW": 4.06}}, "lowest of these routes": {"r²SCAN": "by W vacancies", "PBEsol": "as an interstitial", "RPBE": "by W vacancies", "optB86b-vdW": "by W vacancies"}}, "C-rich": {"lowest of these sites": {"r²SCAN": "W site", "PBEsol": "W site", "RPBE": "W site", "optB86b-vdW": "W site"}, "each route's highest saddle over the guest on its lowest site, eV": {"as an interstitial": {"r²SCAN": 4.65, "PBEsol": 4.3, "RPBE": 4.42, "optB86b-vdW": 4.17}, "by W vacancies": {"r²SCAN": 3.88, "PBEsol": 4.25, "RPBE": 3.74, "optB86b-vdW": 3.98}}, "lowest of these routes": {"r²SCAN": "by W vacancies", "PBEsol": "by W vacancies", "RPBE": "by W vacancies", "optB86b-vdW": "by W vacancies"}}}, "run_times": ["r²SCAN relaxation of the perfect supercell, in our DFT code (108 atoms): 67 s on 16 vCPUs (AMD EPYC).", "r²SCAN single points at the full cutoff, on the fine mesh with a search for lower electronic states, and on the coarse mesh, in our DFT code (108 atoms): 672 s on 32 vCPUs (AMD EPYC).", "single points in PBEsol, RPBE, optB86b-vdW, in our DFT code (108 atoms): 160 s on 8 vCPUs (AMD EPYC).", "relaxations of a reference crystal or molecule in each functional, in our DFT code, 8 runs (1 to 9 atoms): 5 to 92 s each on 8 vCPUs (AMD EPYC).", "a search for single sites' forms with the learned potential PET-OMat-S 1.0, which only proposes structures, 2 runs (108 atoms): 91 to 278 s each on 4 vCPUs (AMD EPYC).", "r²SCAN relaxations of one site, in our DFT code, 2 runs (108 atoms): 334 to 1,841 s each on 8 vCPUs (Intel Xeon 6975P-C).", "r²SCAN single points at the full cutoff, on the fine mesh with a search for lower electronic states, and on the coarse mesh, in our DFT code, 6 runs (108 to 109 atoms): 29 to 91 s each on one H100.", "single points in PBEsol, RPBE, optB86b-vdW, in our DFT code, 3 runs (108 to 109 atoms): 10 to 67 s each on one H100.", "a search for forms and paths with the learned potential PET-OMat-S 1.0, which only proposes structures (109 atoms): 979 s on 8 vCPUs (Intel Xeon).", "a stretch of the search for the lowest path, which is many r²SCAN relaxations and elastic bands, in our DFT code (109 atoms): 558 s on one H100."]}